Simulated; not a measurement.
{"formula": "Ti2NiRuSb2", "space_group": "I-42d", "property": "piezoelectric response", "method": {"name": "r²SCAN, from the Berry phases and stresses of strained cells, the Born charges and the vibrations at Γ, at 0 K", "program": "dft", "known_error": "In our tests of r²SCAN on three crystals like wurtzite, d₃₃ was 2 to 20% from the measured one, and a soft crystal's coefficients, or those whose electrons' and atoms' parts largely cancel, can be much further off."}, "notes": ["The coefficients are the independent ones of one domain, in Voigt's notation, with x along a and y in the plane of a and b. e is for a held strain, and d for a free crystal. Both change sign in the inverted crystal.", "The values leave out spin–orbit coupling."], "caution": "The crystal's structure or ground state is in some doubt; see the notes after the results.", "values": {"largest_longitudinal_e_C_per_m2": 1.25, "largest_longitudinal_d_pC_per_N": 9.1, "largest_shear_d_pC_per_N": 16.7, "size_of_hydrostatic_d_pC_per_N": 0.0, "largest_longitudinal_g_mV_m_per_N": 32.9, "largest_thickness_coupling_k2_percent": 2.5, "largest_shear_thickness_coupling_k2_percent": 6.3, "largest_clamped_film_e31f_C_per_m2": 1.32, "largest_harvesting_figure_GPa": 6.4, "e_C_per_m2": {"e14": 1.06, "e36": 1.14}, "d_pC_per_N": {"d14": 15.3, "d36": 16.7}, "elastic_constants_GPa": {"C11": 242, "C12": 103, "C13": 102, "C33": 239, "C44": 69.3, "C66": 68.3}}, "structure": {"cell": {"a": 6.019, "c": 12.003}, "sites": [["Ti", "8d", 0.2546, 0.25, 0.125], ["Ni", "4a", 0, 0, 0], ["Ru", "4b", 0, 0, 0.5], ["Sb", "8d", 0.7622, 0.25, 0.125]], "relaxed_in": "r²SCAN", "starting_structure": "a calculated one from the Open Quantum Materials Database"}, "ground_state": {"method": "r²SCAN", "program": "dft", "energy_above_hull_meV_per_atom": 0, "magnetic_order": "none"}, "notes_on_the_results": {"notes": ["The longitudinal e is largest in size along (x, y, z) = (0.58, 0.58, 0.58), at +1.25 C/m². Of that, +0.31 comes from the electrons with the atoms held, and +0.94 from the atoms' shifts.", "A plate's most nearly longitudinal thickness vibration has a coupling k² of up to 2.5%, with the plate's normal along (x, y, z) = (0.58, 0.58, 0.58). Along it, the static permittivity with the cell held is 29.3, and the stiffness against stretching is 241 GPa. A shear thickness vibration's k² is up to 6.3%, with the normal along (x, y, z) = (0.71, 0.00, 0.70). Its motion is along (x, y, z) = (0.00, 1.00, 0.00), with an e of 1.10 C/m² in size and a stiffness at zero field of 68.8 GPa. The static permittivity along that normal is 29.5.", "In a film that its substrate holds in the plane, the transverse coefficient e₃₁,f, which is the charge on its faces for a stretch in the plane, is up to 1.32 C/m² in size, with the film's normal along (x, y, z) = (0.44, 0.44, 0.78). With that normal, e₃₁,f is −1.32 C/m² for a stretch along (x, y, z) = (0.71, −0.71, 0.00), against −0.53 for one across that. Of the −1.32, −0.32 comes from the electrons with the atoms held, and −1.00 from the atoms' shifts. The harvesting figure e₃₁,f²/ε is up to 6.4 GPa, with the normal along (x, y, z) = (0.45, 0.45, 0.77), where the film's relative permittivity is 30.6.", "In size, the largest longitudinal d is 9.1 pC/N, along (x, y, z) = (0.58, 0.58, 0.58). The largest voltage coefficient g of a plate with electrodes on its faces, which is d over the free crystal's permittivity, both along its normal, is 32.9 mV m/N, along (x, y, z) = (0.58, 0.58, 0.57). The largest shear coefficient of any cut is 16.7 pC/N in size, with the field along c, and the shear in the plane normal to the field. The crystal isn't polar, so an equal pressure on all sides gives no polarisation.", "The remaining notes are on the crystal's structure and ground state.", "Without spin–orbit coupling, a narrow gap in r²SCAN of a compound of Sb, Te, Hg or Tl can be too wide as well as too narrow."]}, "run_times": {"this_property": ["r²SCAN DFPT Γ-point phonons, permittivity and Born charges with their ground state (12 atoms, 200 k-points, further k-points of its own for the field's response): 89 s on 16 vCPUs (AMD EPYC).", "r²SCAN single point with Berry-phase polarisation (12 atoms, 8×8×8 k-mesh): 59 s on 4 vCPUs (AMD EPYC).", "r²SCAN single point with Berry-phase polarisation, 4 runs (12 atoms, 8×8×8 k-mesh): 24 to 47 s each on 16 vCPUs (AMD EPYC), summing to 2.2 min.", "Together these used 63 vCPU-minutes."]}}